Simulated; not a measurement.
{"property": "adsorption energy", "adsorbate": "MoO2Cl2", "adsorbate_name": "dichlorodioxomolybdenum", "adsorbate_formula": "Cl2MoO2", "surface": "bare anatase TiO₂(001)", "series": ["Adsorption of MoO2Cl2 on bare TiO₂ and SrTiO₃, changing the form and face", "Adsorption of MoO2Cl2 on anatase TiO₂(001), changing how the surface is ended"], "definition": "The energy of the slab with one adsorbate, less those of the relaxed clean slab and the free adsorbate, so that a negative one means binding. It has no zero-point, thermal or spin–orbit term.", "method": "Plane-wave PAW DFT, with a dipole correction and Gaussian smearing of 0.01 eV, extrapolated to none. r²SCAN+rVV10 relaxed the slabs at a cutoff of 570 eV with a shifted 2×2 mesh. rev-vdW-DF2, RPBE-D3, HSE06-D3 and ωB97M-V are self-consistent single points on those structures, at 510 eV (570 for ωB97M-V). D3 is the dftd3 library's, with zero damping for RPBE and Becke–Johnson damping for HSE06. The free adsorbate is in a box, at Γ. The DFT code's cutoffs are the middle of a smooth edge, and its single points have its search for lower electronic states. The slab's runs have no spin, and that with the adsorbate was tested for a magnetic state.", "slab": "The slab was cut from the bulk crystal, with 4 trilayers, of which the lowest 2 are held. Its back is bare and relaxed. Its cell has 72 O and 36 Ti, and one adsorbate on one side, which is 0.78 per nm².", "search": "The learned potential PET-MAD with D3 and another learned potential proposed poses from 208 starts and 48 further moves. DFT took a few steps in 10 trials, and went on to relax 4. The search was for the whole molecule, and didn't look for its reactions, whose products may lie much lower. Starts were put in contact, so a barrier may lie between the gas and a structure here.", "known_errors": "Against 25 measured energies of small molecules on bare MgO, TiO₂ and ZnO, r²SCAN+rVV10 passed our check. It missed them by 0.12 eV on average (20% of their mean), always binding too strongly, and changes between like cases by 0.08 eV (23%). The other methods' errors in the energies were 9% in rev-vdW-DF2, 17% in RPBE-D3, 24% in HSE06-D3 and 19% in ωB97M-V. None of those adsorbates had Cl or Mo, so this case counts as unchecked. In 76 adsorptions of molecules on silicon and, less often, its oxide and nitride, mostly weak ones, the mean differences from our values corrected to CCSD(T) were 8% (0.05 eV) for r²SCAN+rVV10, 10% for rev-vdW-DF2, 12% for ωB97M-V, 15% for RPBE-D3 and 17% for HSE06-D3. In 70 random cases, two searches that were at least as thorough as this one differed by over 0.05 eV in five (by up to 1.2 eV, or about 50%), and in a sixth only one of them found a minimum with the molecule whole. So a lower structure is missed in a few per cent or more. In 25 cases, 1.3 to 2 times the area moved the energy by 0.02 eV on average (1%), and 0.19 at most. In 27 cases on nine crystalline faces, a slab half as thick again moved it by 0.01 eV on average (1%) and 0.08 at most, but on rutile TiO₂(110) the thickness moved it by up to 0.3 eV (12%).", "notes": ["This slab is the plain cut, which leaves out any reconstruction of the real clean face. An adsorbate can open its strained Ti–O–Ti bridges.", "The energies here count from a higher, metastable form."], "doubts": ["Some of these results are doubtful; see the notes after them."], "adsorption_energy_eV": {"r²SCAN+rVV10": -3.67, "rev-vdW-DF2": -3.03, "RPBE-D3": -2.67, "HSE06-D3": -3.79, "ωB97M-V": -3.4}, "agreement": "The 5 functionals agree on the sign. They span 1.12 eV, or 31% of r²SCAN+rVV10's value.", "in_r²SCAN+rVV10": {"geometry": {"about": "A bond here is a distance within 0.4 Å of the sum of two covalent radii, or 0.3 Å with H.", "binding": "1 of its O is bonded to 1 Ti of the surface; its Mo is bonded to 2 O of the surface; 2 of its Cl are each bonded to 1 Ti of the surface. Within the slab 1 Ti–O bond opened.", "bonds_to_the_surface": {"adsorbate O (which had bonds to 1 Mo) to surface Ti (which had bonds to 5 O)": {"ang": [1.83], "bond_index_ICOBI": [0.88]}, "adsorbate Mo (which had bonds to 2 Cl and 2 O) to surface O (which had bonds to 2 Ti)": {"ang": [1.85, 1.93], "bond_index_ICOBI": [0.99, 0.83]}, "adsorbate Cl (which had bonds to 1 Mo) to surface Ti (which had bonds to 5 O)": {"ang": [2.35, 2.42], "bond_index_ICOBI": [0.64, 0.57]}}, "height_of_its_lowest_O_over_the_outermost_O_ang": 0.88, "its_most_changed_bonds_free_and_adsorbed_ang": {"Mo–Cl": [[2.249, 2.675], [2.249, 2.662]], "Mo–O": [[1.675, 1.849], [1.675, 1.675]]}, "largest_move_in_the_slab_but_for_H_ang": {"O": 1.75}, "shortest_distance_to_its_periodic_images_ang": 7.29}, "parts_of_the_energy_eV": {"straining_the_slab": 4.65, "straining_the_adsorbate": 4.66, "joining_the_two_in_those_shapes": -12.98}, "rVV10's_term_within_the_whole_eV": -0.47, "bader_charges_e": {"net_on_the_adsorbate's_atoms": -0.21, "at_its_closest_bonds_before_and_after": {"adsorbate O (which had bonds to 1 Mo)": [-0.75, -1.03], "adsorbate Mo (which had bonds to 2 Cl and 2 O)": [2.46, 2.71], "surface O (which had bonds to 2 Ti)": [-1.1, -1.04], "adsorbate Cl (which had bonds to 1 Mo)": [-0.48, -0.59]}}, "dipole_of_the_free_adsorbate_debye": 1.22, "shift_of_the_vacuum_level_on_adsorption_eV": 1.08, "vibrations": {"about": "Harmonic and unscaled. The slab is fixed but for atoms bonded to the adsorbate (unless 6.5 or more times as heavy as their partner), so some modes are partly the slab's. The zero-point change is with all of it fixed. The adsorbed list has only modes with over 12% of their kinetic energy on the adsorbate, so it may lack the Mo–O stretching against the surface, in which mostly the slab's lighter atom moves. Modes against the surface are rough, and those under 100 cm⁻¹ aren't listed.", "free_per_cm": [1036, 1007, 458, 440, 344, 240, 207, 177, 117], "adsorbed_per_cm": [1008, 838, 659, 585, 521, 442, 400, 375, 356, 340, 337, 323, 292, 278, 273, 254, 225, 203, 178, 161, 149, 130, 117], "change_of_zero_point_energy_on_adsorption_eV": 0.05}, "other_relaxed_structures": [{"binding": "2 of its O are each bonded to 1 Ti of the surface; its Mo is bonded to 2 O of the surface; 1 of its Cl is bonded to 1 Ti of the surface. Within the slab 2 Ti–O bonds opened.", "closest_bonds": ["adsorbate O (which had bonds to 1 Mo) to surface Ti (which had bonds to 5 O), 1.86 Å", "adsorbate O (which had bonds to 1 Mo) to surface Ti (which had bonds to 5 O), 1.89 Å"], "energy_from_the_same_zero_eV": -3.66}, {"binding": "Its Mo is bonded to 1 O of the surface; 1 of its O is bonded to 1 Ti of the surface; 2 of its Cl are each bonded to 1 Ti of the surface. Within the slab 1 Ti–O bond opened.", "closest_bonds": ["adsorbate Mo (which had bonds to 2 Cl and 2 O) to surface O (which had bonds to 2 Ti), 1.81 Å", "adsorbate O (which had bonds to 1 Mo) to surface Ti (which had bonds to 5 O), 1.91 Å"], "energy_from_the_same_zero_eV": -3.45}, {"binding": "It is split into ClMoO2 (bonded to the surface's O and Ti) and Cl (bonded to the surface's Ti). Within the adsorbate 1 Mo–Cl bond opened. Within the slab 1 Ti–O bond opened.", "energy_from_the_same_zero_eV": -2.88}], "structure": {"about": "In Å, from the slab's nearest atom, with z along the outward normal.", "cell_ang": [[11.325, 0.0, 0.0], [0.0, 11.325, 0.0], [0.0, 0.0, 29.0]], "adsorbate": ["Mo 1.71 -2.28 1.92", "O 1.73 -2.32 3.59", "O 0.44 -1.01 1.46", "Cl 3.46 -4.25 2.35", "Cl 3.30 -0.21 2.46"], "nearest_atoms_of_the_slab": ["Ti 0.00 0.00 0.00", "O 0.51 -3.60 1.45", "O 3.05 -2.14 0.54", "Ti 3.77 -4.62 0.05", "Ti 3.71 -0.31 0.08", "O 1.85 -0.03 -0.52", "O 3.88 1.52 0.34", "O -0.09 1.68 0.62", "O 3.86 -6.31 0.37", "O -1.86 -0.41 -0.37", "O 1.91 -4.54 -0.48", "O 5.61 -4.20 -0.37", "Ti 0.02 -4.66 0.02", "O -0.02 -0.50 -1.96", "O 5.58 -0.53 -0.36"]}}, "orbital_levels_from_the_vacuum_eV": {"about": "A thin slab's edges differ from a thick crystal's, and may be those of either face. An empty level within 1.2 eV of the vacuum is left out.", "r²SCAN+rVV10": {"clean_slab_over_the_whole_zone": {"highest_filled": -6.82, "lowest_empty": -4.43}, "free_adsorbate": {"highest_filled": -8.68, "lowest_empty": -4.51}, "clean_slab_on_the_mesh": {"highest_filled": -6.86, "lowest_empty": -4.22}, "with_the_adsorbate_on_the_mesh": {"highest_filled": -7.85, "lowest_empty": -5.37, "shares_of_those_on_the_adsorbate": [0.61, 0.58]}}, "HSE06": {"clean_slab_over_the_whole_zone": {"highest_filled": -7.5, "lowest_empty": -3.97}, "free_adsorbate": {"highest_filled": -9.54, "lowest_empty": -4.26}, "clean_slab_on_the_mesh": {"highest_filled": -7.55, "lowest_empty": -3.75}, "with_the_adsorbate_on_the_mesh": {"highest_filled": -8.5, "lowest_empty": -5.03, "shares_of_those_on_the_adsorbate": [0.64, 0.6]}}}, "notes_on_the_results": {"doubts": ["It counts as whole, but has 2 Mo–Cl bonds stretched by over 18%, and so has gone part of the way to a reaction."]}, "runs_below": "They are those on the slab with its adsorbate, and any that ran out of memory. The references' had like inputs, and are left out with their warnings. The first steps were stopped after six on purpose, which the DFT code can call a failure.", "run_times": ["relaxations with a learned potential, and not DFT (113 atoms): 38 s on one shared H100.", "search for poses with the learned potential PET-MAD-S 1.6.0 and D3 (113 atoms): 1,053 s on 16 vCPUs (Intel Xeon).", "r²SCAN+rVV10 first steps from several poses in the DFT code, 3 runs (113 atoms): 361 to 1,031 s each on 8 vCPUs (AMD EPYC, Intel Xeon).", "r²SCAN+rVV10 relaxation, 3 runs (113 atoms): 127 to 225 s each on 8 vCPUs (AMD EPYC).", "r²SCAN+rVV10 forces at displaced structures, for vibrations, in the DFT code (113 atoms): 5,144 s on 8 vCPUs (AMD EPYC).", "r²SCAN+rVV10 single point, 4 runs (113 atoms): 285 to 1,034 s each on 16 vCPUs (AMD EPYC, Intel Xeon).", "rev-vdW-DF2 and RPBE single points (113 atoms): 106 s on 8 vCPUs (AMD EPYC).", "HSE06 single point (113 atoms): 970 s on 16 vCPUs (AMD EPYC).", "run in the DFT code that needed more memory: 1,816 s on 16 vCPUs (AMD EPYC).", "ωB97M-V single point (113 atoms): 1,619 s on 32 vCPUs (AMD EPYC)."]}